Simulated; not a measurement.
{"formula": "Sr3Cu4Ga2", "space_group": "C2/m", "property": "electric field gradients and quadrupole couplings", "method": {"name": "r²SCAN", "program": "dft", "known_error": "In our tests on 74 crystals, 83 quadrupole couplings of various elements lay typically 10% from the measured ones, and within 25% four times in five, though small ones can be far off."}, "notes": ["The gradients are for atoms at rest. Vzz is the tensor's principal value of largest size. A coupling is the size of eQVzz/h, for the isotope's tabulated quadrupole moment Q (Stone, IAEA, INDC(NDS)-0833, 2021). A site's number counts its element's sites in the structure's order."], "caution": "Some of these results are doubtful; see the notes after them.", "values": {"sites": {"Sr1": {"Vzz_1e21_V_per_m2": -7.72, "asymmetry": 0.4, "isotope": "87Sr", "quadrupole_coupling_size_MHz": 56.9, "highest_NQR_line_MHz": 9.37}, "Sr2": {"Vzz_1e21_V_per_m2": 4.13, "asymmetry": 0.94, "isotope": "87Sr", "quadrupole_coupling_size_MHz": 30.4, "highest_NQR_line_MHz": 4.69}, "Cu1": {"Vzz_1e21_V_per_m2": 6.65, "asymmetry": 0.47, "Vzz_axis": "at 89° to its shortest bond (to Ga)", "isotope": "63Cu", "quadrupole_coupling_size_MHz": 35.4, "highest_NQR_line_MHz": 18.3}, "Cu2": {"Vzz_1e21_V_per_m2": 5.96, "asymmetry": 0.36, "Vzz_axis": "at 78° to its shortest bond (to Ga)", "isotope": "63Cu", "quadrupole_coupling_size_MHz": 31.7, "highest_NQR_line_MHz": 16.2}, "Ga": {"Vzz_1e21_V_per_m2": 5.29, "asymmetry": 0.34, "isotope": "69Ga", "quadrupole_coupling_size_MHz": 21.9, "highest_NQR_line_MHz": 11.1}}}, "structure": {"cell": {"a": 11.138, "b": 4.334, "c": 8.461, "beta": 102.55}, "sites": [["Sr", "2a", 0, 0, 0], ["Sr", "4i", 0.3764, 0, 0.6161], ["Cu", "4i", 0.0865, 0, 0.6446], ["Cu", "4i", 0.2487, 0, 0.9179], ["Ga", "4i", 0.326, 0, 0.2135]], "relaxed_in": "r²SCAN", "starting_structure": "a calculated one from the Alexandria database"}, "ground_state": {"method": "r²SCAN", "program": "dft", "energy_above_hull_meV_per_atom": 17, "magnetic_order": "none"}, "notes_on_the_results": {"notes": ["By Löwdin's projections, Cu1's d orbitals hold 9.75 electrons, and dxy + dx²−y² − (dxz + dyz)/2 − dz² is −0.02, with z along the axis of Vzz; Cu2's d orbitals hold 9.73 electrons, and dxy + dx²−y² − (dxz + dyz)/2 − dz² is −0.05, with z along the axis of Vzz. These counts move charge from anions to cations, so they compare only between sites with like neighbours, and to about 0.03 electron. A positive imbalance makes Vzz more positive, but uneven p orbitals, which aren't counted, often outweigh it.", "At Sr1, Sr2 and Ga, a coarser mesh of k-points may change the gradient by up to a quarter, or by 0.04 × 10²¹ V/m² where it is small.", "Where the asymmetry is near 1, Vzz's sign and axis say little."]}, "run_times": {"this_property": ["r²SCAN single point with electric field gradients, 2 runs (9 atoms): 28 s (960 k-points) and 46 s (2,304 k-points) on 16 vCPUs (AMD EPYC).", "r²SCAN single point (9 atoms, 480 k-points): 21 s on 16 vCPUs (AMD EPYC).", "Together these used 25 vCPU-minutes."]}}